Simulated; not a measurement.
{"formula": "CdBeO2", "space_group": "Pna2_1", "property": "phonon spectrum", "method": {"name": "harmonic phonons by finite displacements in r²SCAN", "program": "The DFT code for the forces and phonopy 4.13 for the interpolation, with our own scripts for the force constants and sums", "known_error": "In our tests of r²SCAN on insulators without moments, the highest optical frequency at Γ, without any longitudinal shift, was typically 1.3% from the measured one (91 crystals) and the entropy at 298 K 1.2% (62), with nine in ten within about 6 and 4%, but one soft polar mode was 30% too low."}, "notes": ["The force constants are from frozen waves at 8 distinct wavevectors, on a superlattice that is at least 10 Å across.", "The LO–TO splitting is from Born charges and ε∞ found by perturbation theory with r²SCAN.", "The optical frequencies at Γ are without the shift of the longitudinal modes.", "The sums over the modes are given whether or not the crystal survives to each temperature, and leave out anharmonicity and thermal expansion.", "An instability between the calculated wavevectors could be missed, as could a weak one to a uniform strain.", "The Debye temperature is that of a Debye spectrum with the same mean frequency, and can lie far from the usual one, which rests on the sound waves.", "The dispersion's lines are in the reciprocal axes of the conventional cell, and run from Γ up to the wave that doubles the primitive cell. A point with * is interpolated, which is least sure for the lowest branches, and can make a real mode imaginary. At ζ = 0 the longitudinal modes have their shift for that direction.", "Wavevectors q are in the reciprocal axes of the conventional cell.", "The remaining notes are on the crystal's structure and ground state.", "The gap of an oxide of Zn, Cd, In or tetravalent Sn in r²SCAN is often half the real one."], "structure": {"cell": {"a": 5.225, "b": 6.414, "c": 5.013}, "sites": [["Cd", "4a", 0.0908, 0.1221, 0], ["Be", "4a", 0.0632, 0.6252, 0.0069], ["O", "4a", 0.0272, 0.5759, 0.3282], ["O", "4a", 0.1252, 0.1712, 0.4382]], "relaxed_in": "r²SCAN", "starting_structure": "a calculated one from the Alexandria database"}, "values": {"has_imaginary_modes": false, "highest_frequency_cm-1": 863, "optical_frequencies_at_gamma_cm-1": [81, 86, 94, 94, 110, 128, 128, 134, 136, 233, 233, 268, 321, 322, 348, 360, 385, 386, 392, 398, 428, 438, 454, 472, 504, 504, 515, 540, 548, 553, 562, 604, 616, 622, 624, 667, 674, 676, 692, 715, 715, 718, 733, 744, 797], "highest_longitudinal_frequency_at_gamma_cm-1": 863, "frequencies_at_zone_boundary_cm-1": {"q = (1/2, 0, 0)": [55, 55, 74, 74, 94, 94, 114, 114, 124, 124, 131, 131, 279, 279, 315, 315, 326, 326, 359, 359, 398, 398, 411, 411, 447, 447, 468, 468, 496, 496, 531, 531, 556, 556, 616, 616, 639, 639, 701, 701, 712, 712, 714, 714, 729, 729, 801, 801], "q = (0, 1/2, 1/2)": [62, 62, 85, 85, 95, 95, 118, 118, 125, 125, 143, 143, 276, 276, 297, 297, 338, 338, 374, 374, 403, 403, 428, 428, 448, 448, 460, 460, 498, 498, 527, 527, 537, 537, 610, 610, 622, 622, 669, 669, 695, 695, 724, 724, 772, 772, 821, 821], "q = (0, 0, 1/2)": [63, 63, 64, 64, 93, 93, 99, 99, 134, 134, 136, 136, 272, 272, 319, 319, 332, 332, 354, 354, 390, 390, 428, 428, 458, 458, 464, 464, 506, 506, 531, 531, 547, 547, 592, 592, 623, 623, 668, 668, 699, 699, 737, 737, 761, 761, 816, 816], "q = (1/2, 0, 1/2)": [65, 65, 65, 65, 108, 108, 108, 108, 126, 126, 126, 126, 306, 306, 306, 306, 380, 380, 380, 380, 406, 406, 406, 406, 433, 433, 433, 433, 478, 478, 478, 478, 591, 591, 591, 591, 654, 654, 654, 654, 733, 733, 733, 733, 784, 784, 784, 784], "q = (0, 1/2, 0)": [72, 72, 77, 77, 109, 109, 120, 120, 129, 129, 136, 136, 275, 275, 280, 280, 316, 316, 370, 370, 377, 377, 433, 433, 458, 458, 481, 481, 513, 513, 532, 532, 568, 568, 610, 610, 624, 624, 662, 662, 699, 699, 714, 714, 726, 726, 840, 840], "q = (1/2, 1/2, 0)": [76, 76, 82, 82, 89, 89, 116, 116, 135, 135, 137, 137, 282, 282, 286, 286, 370, 370, 380, 380, 381, 381, 411, 411, 427, 427, 465, 465, 493, 493, 539, 539, 542, 542, 622, 622, 654, 654, 676, 676, 709, 709, 714, 714, 720, 720, 822, 822], "q = (1/2, 1/2, 1/2)": [79, 79, 82, 82, 98, 98, 106, 106, 135, 135, 137, 137, 320, 320, 324, 324, 336, 336, 344, 344, 411, 411, 420, 420, 443, 443, 448, 448, 488, 488, 499, 499, 559, 559, 572, 572, 652, 652, 656, 656, 747, 747, 750, 750, 771, 771, 780, 780]}, "dispersion_cm-1": {"(ζ, 0, 0)": {"ζ = 0": [0, 0, 0, 81, 86, 94, 94, 110, 128, 129, 134, 136, 233, 268, 285, 321, 322, 348, 360, 386, 386, 392, 398, 428, 438, 454, 472, 504, 504, 515, 548, 553, 553, 562, 606, 616, 624, 667, 674, 676, 692, 715, 715, 716, 733, 744, 747, 840], "ζ = 1/4*": [43, 48, 65, 86, 90, 92, 101, 112, 120, 123, 129, 134, 246, 285, 294, 315, 335, 345, 356, 364, 367, 410, 418, 420, 429, 460, 467, 496, 500, 513, 530, 540, 545, 562, 607, 628, 629, 648, 685, 687, 707, 712, 715, 716, 732, 742, 760, 830], "ζ = 1/2": [55, 55, 74, 74, 94, 94, 114, 114, 124, 124, 131, 131, 279, 279, 315, 315, 326, 326, 359, 359, 398, 398, 411, 411, 447, 447, 468, 468, 496, 496, 531, 531, 556, 556, 616, 616, 639, 639, 701, 701, 712, 712, 714, 714, 729, 729, 801, 801]}, "(0, ζ, 0)": {"ζ = 0": [0, 0, 0, 81, 86, 94, 94, 110, 128, 129, 134, 136, 233, 233, 321, 322, 322, 348, 360, 385, 387, 392, 398, 429, 438, 454, 472, 504, 504, 515, 540, 548, 558, 562, 604, 622, 622, 624, 667, 676, 677, 707, 715, 715, 718, 744, 797, 863], "ζ = 1/4*": [43, 43, 73, 88, 89, 104, 111, 114, 127, 129, 132, 134, 246, 246, 304, 310, 321, 339, 359, 370, 384, 386, 425, 425, 450, 457, 470, 496, 512, 513, 538, 538, 563, 567, 605, 619, 623, 624, 663, 664, 692, 711, 711, 715, 715, 737, 814, 858], "ζ = 1/2": [72, 72, 77, 77, 109, 109, 120, 120, 129, 129, 136, 136, 275, 275, 280, 280, 316, 316, 370, 370, 377, 377, 433, 433, 458, 458, 481, 481, 513, 513, 532, 532, 568, 568, 610, 610, 624, 624, 662, 662, 699, 699, 714, 714, 726, 726, 840, 840]}, "(0, 0, ζ)": {"ζ = 0": [0, 0, 0, 82, 86, 94, 94, 111, 128, 129, 134, 136, 233, 268, 295, 321, 324, 348, 360, 385, 386, 394, 398, 428, 438, 454, 472, 504, 504, 515, 540, 553, 562, 566, 604, 616, 622, 625, 667, 674, 679, 692, 715, 718, 733, 744, 797, 855], "ζ = 1/4*": [43, 52, 68, 77, 93, 94, 99, 113, 113, 125, 131, 138, 246, 282, 287, 321, 334, 353, 360, 370, 379, 385, 390, 439, 447, 469, 469, 497, 501, 521, 530, 532, 560, 564, 576, 604, 622, 624, 663, 678, 696, 699, 708, 744, 749, 755, 789, 845], "ζ = 1/2": [63, 63, 64, 64, 93, 93, 99, 99, 134, 134, 136, 136, 272, 272, 319, 319, 332, 332, 354, 354, 390, 390, 428, 428, 458, 458, 464, 464, 506, 506, 531, 531, 547, 547, 592, 592, 623, 623, 668, 668, 699, 699, 737, 737, 761, 761, 816, 816]}}, "density_of_states": {"bin_width_cm-1": 50, "percent_of_modes": [1, 11, 14, 0, 0, 5, 7, 8, 8, 8, 7, 5, 6, 6, 8, 4, 3, 0]}, "mean_frequency_cm-1": 421, "mean_frequency_by_element_cm-1": {"Cd": 128, "Be": 630, "O": 463}, "debye_temperature_of_the_mean_frequency_K": 808, "widest_gap_cm-1": 88, "branch_groups": [{"branches": 12, "range_cm-1": [0, 145], "kinetic_energy_percent": {"Cd": 90}}, {"branches": 36, "range_cm-1": [233, 863], "kinetic_energy_percent": {"O": 64, "Be": 33}}], "zero_point_energy_meV_per_atom": 78.3, "vibrational_free_energy_meV_per_atom": {"50 K": 78, "100 K": 76, "200 K": 68, "298 K": 53, "600 K": -26, "1000 K": -185}, "vibrational_entropy_J_per_K_mol_atoms": {"50 K": 1.7, "100 K": 5.0, "200 K": 11.6, "298 K": 17.6, "600 K": 31.8, "1000 K": 43.7}, "isochoric_heat_capacity_J_per_K_mol_atoms": {"50 K": 3.3, "100 K": 6.6, "200 K": 12.9, "298 K": 17.4, "600 K": 22.5, "1000 K": 24.0}, "isochoric_specific_heat_at_298_K_J_per_g_K": 0.453, "mean_on_site_force_constant_N_per_m": {"Cd": 159, "Be": 224, "O": 225}, "rms_displacement_along_one_axis_at_298_K_Å": {"Cd": 0.087, "Be": 0.077, "O": 0.079}, "rms_displacement_along_one_axis_at_0_K_Å": {"Cd": 0.039, "Be": 0.059, "O": 0.053}, "rms_displacement_by_axis_at_298_K_Å": {"Cd": {"a": 0.089, "b": 0.084, "c": 0.088}, "Be": {"a": 0.079, "b": 0.075, "c": 0.076}, "O": {"a": 0.081, "b": 0.076, "c": 0.079}}}, "ground_state": {"method": "r²SCAN", "program": "dft", "energy_above_hull_meV_per_atom": 90, "magnetic_order": "none"}, "notes_on_the_results": {"notes": ["The zone's boundary is listed only where a wave doubles the cell. The softest mode there has 86% of its kinetic energy on Cd and 12% on O. Cd moves furthest."]}, "run_times": {"this_property": ["r²SCAN single point (16 atoms, 192 k-points): 29 s on 4 vCPUs (AMD EPYC).", "r²SCAN single point, 108 runs: from 8 s (16 atoms, 192 k-points) to 35 s (32 atoms, 96 k-points) on 16 vCPUs, summing to 38 min.", "r²SCAN DFPT permittivity and Born charges with their ground state (16 atoms, 96 k-points, further k-points of its own for the field's response): 36 s on 16 vCPUs (AMD EPYC).", "phonopy, phonon spectrum and thermal properties from given force constants (16 atoms): 3 s on 4 vCPUs (AMD EPYC).", "phonopy, phonon density of states from given force constants (16 atoms): 3 s on 4 vCPUs (AMD EPYC).", "phonopy, phonon dispersion from given force constants (16 atoms): 2 s on 4 vCPUs (AMD EPYC).", "Together these used 10 vCPU-hours."]}}